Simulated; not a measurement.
{"subject": "A step of wet etching: the Si–N bond of Si(OSiH₃)₂(NH₂)–NHSiH₃, attacked in water by HF₂⁻, with 3 further water molecules", "context": "The cluster is a free molecule that stands for one site of silicon oxynitride, with no lattice to hold it. The etchant is met in buffered and dilute HF. Clusters and etchants are crossed systematically, so this needn't be a workable etch, and one step's rate isn't a film's etch rate.", "cluster_smiles": "N[Si:1](O[SiH3])(O[SiH3])[NH:2][SiH3]", "etchant_smiles": "[F-:3].F", "numbered_atoms": "1 is the centre, 2 leaves it, and 3 or an atom like it attacks. Protons on N, O, S and halogens are free to move, so the names are of the starting forms.", "total_charge": -1, "method": {"search": "A learned potential (OrbMol-v2), with a correction for the solvent that we fitted to DFT, searched at random for the complexes, intermediates and saddles, with protons passing directly or by way of the other molecules. It kept only paths on which the named etchant breaks the named bond, though a water may bind the centre too, and which leave the cluster's other bonds whole. So an attack by another of the molecules, on another bond or on a capping group may be faster. Most of that search ran on a quicker network that we taught to copy the potential, which then refined the lowest. All structures are closed shells, so no path by way of radicals, or of the solid's own electrons and holes, was searched.", "structures_and_vibrations": "B3LYP-D4 in PySCF, in a C-PCM continuum of water with SMD's radii (but at least 2 Å for metals), then converged the lowest candidates, followed each saddle downhill to both its ends by relaxations in short steps, and gave the vibrations, by differences of its forces. Its basis is def2-SVP on H to F, and def2-TZVP on heavier atoms without the main groups' f functions, with diffuse functions on N, chalcogens and halogens. Every structure, vibration and energy here is from DFT or beyond. ", "energies": "Final energies are single points by PySCF, in the def2-TZVPD basis with density fitting, in SMD's continuum of water at 25 °C, with SMD18's radii for Br and I and at least 2 Å for each metal. Elements past Kr have def2's scalar-relativistic core potentials, and there is no other relativity, no spin–orbit coupling and no counterpoise correction. The second continuum is C-PCM, with 1.2 times the van der Waals radii (1.32 Å for H, and at least 2.4 Å for metals) and no surface tensions. The values in a vacuum are on the same structures. There most ions with two or more negative charges don't bind their last electrons, which only the basis holds in. CCSD(T) is a composite estimate of its basis limit in a vacuum, with ωB97M-V's solvation energy added: Hartree–Fock in quadruple zeta, MP2's correlation extrapolated from triple and quadruple zeta (both by PySCF), and Psi4's DLPNO-CCSD(T) less its local MP2 in triple zeta, with its normal cut-offs, but for a tight one on pairs and looser ones on triples. The bases are jun-cc-pV(n+d)Z for H, B to F and Al to Cl, cc-pwCVnZ for the d block, and aug-cc-pwCVnZ less its highest diffuse shell for the heavier p block, with core potentials from Cu on. The d block's outer cores and the heavier p block's d shells are correlated, and other cores are frozen. On 14 small reactions of ours, the local approximation was 0.014 eV (0.6% of their mean size) from canonical CCSD(T) on average, and at most 0.04 eV (3%), and bound every complex a little too weakly.", "charges_and_bond_orders": "Charges, Wiberg's bond orders (both in intrinsic atomic orbitals) and frontier levels are ωB97M-V's in SMD. Atoms are numbered by their lines in that point's own structure, and angles are in degrees.", "free_energies": "A free energy adds to each method's energy the zero-point and thermal terms of a rigid rotor and harmonic oscillator, with Grimme's free-rotor entropy for soft modes, at 1 mol/L. Each state is the lowest arrangement that was found for it, with no symmetry number or entropy of conformers, so values are for one bond. Changes of conformer and of hydrogen bonds, the moves of protons away from an intermediate's centre or within the reactants' and products' complexes, and a metal's uptake of water are all taken to be fast.", "barriers_and_rates": "The barrier is the largest rise in free energy along the path, from the separate reactants, their complex, or any intermediate that is reached before that rise's top. B3LYP-D4, with estimated thermal terms, judges which minima off the path are so reached. But where such a minimum seemed deep enough to raise the barrier, and its way in lay within about 30 kJ/mol of that top, ωB97M-V at 25 °C settles it for all methods. Every method's barrier is along the path that is lowest by ωB97M-V, which needn't be its own lowest. Rates are Eyring's, with no tunnelling or recrossing. The continuum is that of pure water at 25 °C at every temperature, which is a rough stand-in for a hot or concentrated bath, and its own entropy is counted in the energy. Bringing molecules together costs a gas's entropy here, so a barrier from the separate reactants probably grows too fast with temperature, by roughly 15 kJ/mol in 100 K, and these rates give no reliable activation energy."}, "known_errors": "These calculations missed their check against measurements, in every method. On 31 measured rates of molecules in water, ωB97M-V's barriers are 13 kJ/mol (17%) off on average, which is over a hundredfold in rate. It orders 49 of 53 clearly different pairs of molecules' rates rightly, but its differences are about as far off as the measured ones are large. Against 19 etch rates of Si, Ge and their compounds, each taken as one site's barrier, it's 27 kJ/mol (30%) off, and orders only 16 of 21 clear pairs rightly, so it doesn't predict selectivities. Its 22 activation energies are 30 kJ/mol (51%) too low on average. No molecule tested an oxidation, fluoride's attack on Si, or any bond of Si or Ge but Si–O, and nothing tested HfO₂, ZrO₂, a low-k film or any III–V compound but AlN. For Si–N bonds, ωB97M-V's barriers are 38 kJ/mol (40%) too low on average against six etch rates of silicon nitride, and they wrongly make it faster than silica in dilute HF. In our own tests, three new searches in place of the one, with an earlier and less thorough way of following them up, moved 102 barriers by 4 kJ/mol (6%) on average, 13 of them by over 10, and by at most 26. Converging and vibrating the structures again in a triple-zeta basis on every atom moved 21 smaller cases' barriers by 1.2 kJ/mol (1.4%) on average, and by at most 4. The forces leave out the grid's response. Adding it, on a finer grid, moved 34 structures' free energies by 0.3 kJ/mol on average (0.4% of a typical barrier), and by at most 3.", "separate_reactants": {"about": "The zero of every level is the cluster alone at 1 mol/L, and the etchant together with its waters at 1 mol/L, each in the continuum. The etchant's waters are arranged as in a further search, for forms with fewer hydrogen bonds, whose softer vibrations lower the free energy. ", "cluster": {"centre": "Si2", "centre's_charge": 1.84, "centre's_neighbours": [{"atoms": "Si2–N3", "group": "NH(Si), which leaves", "length_ang": 1.706, "bond_order": 0.78, "charge": -1.2, "hydrogen_bonds_accepted": 0}, {"atoms": "Si2–N1", "group": "NH₂", "length_ang": 1.695, "bond_order": 0.85, "charge": -1.05, "hydrogen_bonds_accepted": 0, "angle_from_the_leaving_atom": 111}, {"atoms": "Si2–O5", "group": "O(Si)", "length_ang": 1.646, "bond_order": 0.68, "charge": -1.02, "hydrogen_bonds_accepted": 0, "angle_from_the_leaving_atom": 103}, {"atoms": "Si2–O7", "group": "O(Si)", "length_ang": 1.642, "bond_order": 0.7, "charge": -1.02, "hydrogen_bonds_accepted": 0, "angle_from_the_leaving_atom": 114}], "highest_filled_eV": -9.885, "lowest_empty_eV": 0.832}, "etchant_with_its_waters": {"molecules": "HF₂⁻ + 3 H₂O", "highest_filled_eV": -11.33, "imaginary_modes_counted_as_real_per_cm": ["52i"]}}, "mechanism": "associative: the centre takes a new group, and the bond breaks afterwards", "lowest_path_found": [{"point": "the reactants' complex", "molecules": "Si₄H₁₃N₂O₂⁺ + 2 F⁻ + 3 H₂O", "free_energy_at_25_C_kJ_per_mol": {"ωB97M-V": 44.4, "PBE0-D3(BJ)": 37.1, "r²SCAN-D4": 31.5, "LC-ωPBE-D3(BJ)": 42.3, "ωB97M-V in C-PCM": 51.9}, "energy_without_thermal_terms_by_ωB97M-V_kJ_per_mol": -38.6, "centre": "Si2", "centre's_charge": 1.88, "centre's_neighbours": [{"atoms": "Si2–N7", "group": "NH(Si), which leaves", "length_ang": 1.685, "bond_order": 0.83, "charge": -1.21, "hydrogen_bonds_accepted": 0}, {"atoms": "Si2–N1", "group": "NH₃", "length_ang": 1.793, "bond_order": 0.6, "charge": -0.84, "hydrogen_bonds_accepted": 0, "angle_from_the_leaving_atom": 111}, {"atoms": "Si2–O3", "group": "O(Si)", "length_ang": 1.61, "bond_order": 0.77, "charge": -1.0, "hydrogen_bonds_accepted": 0, "angle_from_the_leaving_atom": 109}, {"atoms": "Si2–O5", "group": "O(Si)", "length_ang": 1.618, "bond_order": 0.75, "charge": -1.0, "hydrogen_bonds_accepted": 0, "angle_from_the_leaving_atom": 115}], "imaginary_modes_counted_as_real_per_cm": ["14i"]}, {"point": "saddle 1", "what": "Between the two ends of its descents, Si2–F10 forms.", "unstable_mode_per_cm": "57i", "that_mode_mostly_changes": ["Si2–F10"], "free_energy_at_25_C_kJ_per_mol": {"ωB97M-V": 49.9, "PBE0-D3(BJ)": 50.8, "r²SCAN-D4": 39.3, "LC-ωPBE-D3(BJ)": 52.6, "ωB97M-V in C-PCM": 60.4}, "energy_without_thermal_terms_by_ωB97M-V_kJ_per_mol": -39.0, "centre": "Si2", "centre's_charge": 1.86, "centre's_neighbours": [{"atoms": "Si2–N7", "group": "NH(Si), which leaves", "length_ang": 1.688, "bond_order": 0.83, "charge": -1.19, "hydrogen_bonds_accepted": 0}, {"atoms": "Si2–N1", "group": "NH₃", "length_ang": 1.81, "bond_order": 0.59, "charge": -0.81, "hydrogen_bonds_accepted": 0, "angle_from_the_leaving_atom": 115}, {"atoms": "Si2–O3", "group": "O(Si)", "length_ang": 1.619, "bond_order": 0.76, "charge": -1.0, "hydrogen_bonds_accepted": 0, "angle_from_the_leaving_atom": 120}, {"atoms": "Si2–O5", "group": "O(Si)", "length_ang": 1.636, "bond_order": 0.71, "charge": -1.01, "hydrogen_bonds_accepted": 0, "angle_from_the_leaving_atom": 104}, {"atoms": "Si2–F10", "group": "F", "length_ang": 2.6, "bond_order": 0.09, "charge": -0.7, "hydrogen_bonds_accepted": 2, "angle_from_the_leaving_atom": 75}]}, {"point": "intermediate 1", "what": "an adduct", "molecules": "Si₄H₁₃N₂O₂F + F⁻ + 3 H₂O", "free_energy_at_25_C_kJ_per_mol": {"ωB97M-V": -16.0, "PBE0-D3(BJ)": -8.3, "r²SCAN-D4": -24.6, "LC-ωPBE-D3(BJ)": -8.7, "ωB97M-V in C-PCM": -6.7}, "energy_without_thermal_terms_by_ωB97M-V_kJ_per_mol": -116.6, "centre": "Si2", "centre's_charge": 1.83, "centre's_neighbours": [{"atoms": "Si2–N7", "group": "NH(Si), which leaves", "length_ang": 1.729, "bond_order": 0.77, "charge": -1.18, "hydrogen_bonds_accepted": 1}, {"atoms": "Si2–N1", "group": "NH₃", "length_ang": 1.942, "bond_order": 0.46, "charge": -0.77, "hydrogen_bonds_accepted": 0, "angle_from_the_leaving_atom": 91}, {"atoms": "Si2–O3", "group": "O(Si)", "length_ang": 1.666, "bond_order": 0.68, "charge": -1.02, "hydrogen_bonds_accepted": 0, "angle_from_the_leaving_atom": 123}, {"atoms": "Si2–O5", "group": "O(Si)", "length_ang": 1.676, "bond_order": 0.66, "charge": -1.01, "hydrogen_bonds_accepted": 1, "angle_from_the_leaving_atom": 121}, {"atoms": "Si2–F9", "group": "F", "length_ang": 1.742, "bond_order": 0.46, "charge": -0.61, "hydrogen_bonds_accepted": 0, "angle_from_the_leaving_atom": 90}]}, {"point": "saddle 2", "what": "Between the two ends of its descents, Si2–F10 forms.", "unstable_mode_per_cm": "101i", "that_mode_mostly_changes": ["Si2–F10"], "free_energy_at_25_C_kJ_per_mol": {"ωB97M-V": 17.4, "PBE0-D3(BJ)": 31.5, "r²SCAN-D4": 12.0, "LC-ωPBE-D3(BJ)": 26.5, "ωB97M-V in C-PCM": 29.2}, "energy_without_thermal_terms_by_ωB97M-V_kJ_per_mol": -70.4, "centre": "Si2", "centre's_charge": 1.84, "centre's_neighbours": [{"atoms": "Si2–N7", "group": "NH(Si), which leaves", "length_ang": 1.745, "bond_order": 0.7, "charge": -1.2, "hydrogen_bonds_accepted": 0}, {"atoms": "Si2–N1", "group": "NH₃", "length_ang": 1.937, "bond_order": 0.46, "charge": -0.75, "hydrogen_bonds_accepted": 0, "angle_from_the_leaving_atom": 99}, {"atoms": "Si2–O3", "group": "O(Si)", "length_ang": 1.702, "bond_order": 0.63, "charge": -1.0, "hydrogen_bonds_accepted": 0, "angle_from_the_leaving_atom": 108}, {"atoms": "Si2–O5", "group": "O(Si)", "length_ang": 1.711, "bond_order": 0.6, "charge": -1.03, "hydrogen_bonds_accepted": 0, "angle_from_the_leaving_atom": 98}, {"atoms": "Si2–F9", "group": "F", "length_ang": 1.702, "bond_order": 0.51, "charge": -0.62, "hydrogen_bonds_accepted": 0, "angle_from_the_leaving_atom": 97}, {"atoms": "Si2–F10", "group": "F", "length_ang": 2.494, "bond_order": 0.13, "charge": -0.64, "hydrogen_bonds_accepted": 3, "angle_from_the_leaving_atom": 171}]}, {"point": "intermediate 2", "what": "an adduct", "molecules": "Si₄H₁₃N₂O₂F₂⁻ + 3 H₂O", "free_energy_at_25_C_kJ_per_mol": {"ωB97M-V": -20.1, "PBE0-D3(BJ)": -4.7, "r²SCAN-D4": -23.6, "LC-ωPBE-D3(BJ)": -9.9, "ωB97M-V in C-PCM": -13.2}, "energy_without_thermal_terms_by_ωB97M-V_kJ_per_mol": -115.7, "centre": "Si2", "centre's_charge": 1.82, "centre's_neighbours": [{"atoms": "Si2–N7", "group": "NH(Si), which leaves", "length_ang": 1.799, "bond_order": 0.62, "charge": -1.18, "hydrogen_bonds_accepted": 0}, {"atoms": "Si2–N1", "group": "NH₃", "length_ang": 1.99, "bond_order": 0.42, "charge": -0.74, "hydrogen_bonds_accepted": 0, "angle_from_the_leaving_atom": 91}, {"atoms": "Si2–O3", "group": "O(Si)", "length_ang": 1.765, "bond_order": 0.54, "charge": -0.99, "hydrogen_bonds_accepted": 1, "angle_from_the_leaving_atom": 96}, {"atoms": "Si2–O5", "group": "O(Si)", "length_ang": 1.746, "bond_order": 0.55, "charge": -1.03, "hydrogen_bonds_accepted": 0, "angle_from_the_leaving_atom": 91}, {"atoms": "Si2–F9", "group": "F", "length_ang": 1.745, "bond_order": 0.46, "charge": -0.62, "hydrogen_bonds_accepted": 1, "angle_from_the_leaving_atom": 91}, {"atoms": "Si2–F10", "group": "F", "length_ang": 1.749, "bond_order": 0.46, "charge": -0.61, "hydrogen_bonds_accepted": 1, "angle_from_the_leaving_atom": 175}]}, {"point": "saddle 3", "what": "Between the two ends of its descents, H22 moves from O11 to N7.", "unstable_mode_per_cm": "1004i", "that_mode_mostly_changes": ["O11–H22", "N7–H22"], "free_energy_at_25_C_kJ_per_mol": {"ωB97M-V": 12.9, "PBE0-D3(BJ)": 16.7, "r²SCAN-D4": -5.1, "LC-ωPBE-D3(BJ)": 19.1, "ωB97M-V in C-PCM": 14.7}, "energy_without_thermal_terms_by_ωB97M-V_kJ_per_mol": -82.4, "centre": "Si2", "centre's_charge": 1.84, "centre's_neighbours": [{"atoms": "Si2–N7", "group": "NH₂(Si), which leaves", "length_ang": 1.904, "bond_order": 0.51, "charge": -1.04, "hydrogen_bonds_accepted": 0}, {"atoms": "Si2–N1", "group": "NH₃", "length_ang": 1.959, "bond_order": 0.45, "charge": -0.75, "hydrogen_bonds_accepted": 0, "angle_from_the_leaving_atom": 89}, {"atoms": "Si2–O3", "group": "O(Si)", "length_ang": 1.759, "bond_order": 0.54, "charge": -1.01, "hydrogen_bonds_accepted": 1, "angle_from_the_leaving_atom": 91}, {"atoms": "Si2–O5", "group": "O(Si)", "length_ang": 1.735, "bond_order": 0.57, "charge": -1.02, "hydrogen_bonds_accepted": 0, "angle_from_the_leaving_atom": 91}, {"atoms": "Si2–F9", "group": "F", "length_ang": 1.716, "bond_order": 0.5, "charge": -0.64, "hydrogen_bonds_accepted": 0, "angle_from_the_leaving_atom": 175}, {"atoms": "Si2–F10", "group": "F", "length_ang": 1.731, "bond_order": 0.47, "charge": -0.64, "hydrogen_bonds_accepted": 0, "angle_from_the_leaving_atom": 88}], "other_changing_bonds": [{"atoms": "N7–H22", "length_ang": 1.258, "bond_order": 0.47}, {"atoms": "O11–H22", "length_ang": 1.26, "bond_order": 0.39}]}, {"point": "intermediate 3", "what": "an adduct", "molecules": "Si₄H₁₄N₂O₂F₂ + OH⁻ + 2 H₂O", "free_energy_at_25_C_kJ_per_mol": {"ωB97M-V": 11.4, "PBE0-D3(BJ)": 18.0, "r²SCAN-D4": -2.4, "LC-ωPBE-D3(BJ)": 18.2, "ωB97M-V in C-PCM": 18.2}, "energy_without_thermal_terms_by_ωB97M-V_kJ_per_mol": -91.0, "centre": "Si2", "centre's_charge": 1.85, "centre's_neighbours": [{"atoms": "Si2–N7", "group": "NH₂(Si), which leaves", "length_ang": 1.944, "bond_order": 0.46, "charge": -0.95, "hydrogen_bonds_accepted": 0}, {"atoms": "Si2–N1", "group": "NH₃", "length_ang": 1.961, "bond_order": 0.45, "charge": -0.75, "hydrogen_bonds_accepted": 0, "angle_from_the_leaving_atom": 89}, {"atoms": "Si2–O3", "group": "O(Si)", "length_ang": 1.723, "bond_order": 0.59, "charge": -1.03, "hydrogen_bonds_accepted": 0, "angle_from_the_leaving_atom": 90}, {"atoms": "Si2–O5", "group": "O(Si)", "length_ang": 1.725, "bond_order": 0.56, "charge": -1.03, "hydrogen_bonds_accepted": 0, "angle_from_the_leaving_atom": 88}, {"atoms": "Si2–F9", "group": "F", "length_ang": 1.707, "bond_order": 0.51, "charge": -0.64, "hydrogen_bonds_accepted": 0, "angle_from_the_leaving_atom": 176}, {"atoms": "Si2–F10", "group": "F", "length_ang": 1.735, "bond_order": 0.47, "charge": -0.62, "hydrogen_bonds_accepted": 1, "angle_from_the_leaving_atom": 87}]}, {"point": "saddle 4", "what": "Between the two ends of its descents, H14 moves from N1 to O12.", "unstable_mode_per_cm": "911i", "that_mode_mostly_changes": ["N1–H14", "O12–H14"], "free_energy_at_25_C_kJ_per_mol": {"ωB97M-V": 23.3, "PBE0-D3(BJ)": 29.7, "r²SCAN-D4": 7.0, "LC-ωPBE-D3(BJ)": 31.3, "ωB97M-V in C-PCM": 27.1}, "energy_without_thermal_terms_by_ωB97M-V_kJ_per_mol": -71.3, "centre": "Si2", "centre's_charge": 1.83, "centre's_neighbours": [{"atoms": "Si2–N7", "group": "NH₂(Si), which leaves", "length_ang": 2.026, "bond_order": 0.4, "charge": -0.92, "hydrogen_bonds_accepted": 0}, {"atoms": "Si2–N1", "group": "NH₂", "length_ang": 1.846, "bond_order": 0.58, "charge": -0.89, "hydrogen_bonds_accepted": 1, "angle_from_the_leaving_atom": 176}, {"atoms": "Si2–O3", "group": "O(Si)", "length_ang": 1.747, "bond_order": 0.54, "charge": -1.01, "hydrogen_bonds_accepted": 1, "angle_from_the_leaving_atom": 89}, {"atoms": "Si2–O5", "group": "O(Si)", "length_ang": 1.743, "bond_order": 0.56, "charge": -1.02, "hydrogen_bonds_accepted": 0, "angle_from_the_leaving_atom": 87}, {"atoms": "Si2–F9", "group": "F", "length_ang": 1.73, "bond_order": 0.47, "charge": -0.6, "hydrogen_bonds_accepted": 1, "angle_from_the_leaving_atom": 85}, {"atoms": "Si2–F10", "group": "F", "length_ang": 1.726, "bond_order": 0.49, "charge": -0.64, "hydrogen_bonds_accepted": 0, "angle_from_the_leaving_atom": 86}], "other_changing_bonds": [{"atoms": "N1–H14", "length_ang": 1.34, "bond_order": 0.4}, {"atoms": "O12–H14", "length_ang": 1.185, "bond_order": 0.47}]}, {"point": "intermediate 4", "what": "an adduct", "molecules": "Si₄H₁₃N₂O₂F₂⁻ + 3 H₂O", "free_energy_at_25_C_kJ_per_mol": {"ωB97M-V": 22.7, "PBE0-D3(BJ)": 33.6, "r²SCAN-D4": 15.3, "LC-ωPBE-D3(BJ)": 32.9, "ωB97M-V in C-PCM": 26.0}, "energy_without_thermal_terms_by_ωB97M-V_kJ_per_mol": -81.1, "centre": "Si2", "centre's_charge": 1.83, "centre's_neighbours": [{"atoms": "Si2–N7", "group": "NH₂(Si), which leaves", "length_ang": 2.026, "bond_order": 0.4, "charge": -0.92, "hydrogen_bonds_accepted": 0}, {"atoms": "Si2–N1", "group": "NH₂", "length_ang": 1.815, "bond_order": 0.64, "charge": -0.97, "hydrogen_bonds_accepted": 1, "angle_from_the_leaving_atom": 176}, {"atoms": "Si2–O3", "group": "O(Si)", "length_ang": 1.766, "bond_order": 0.53, "charge": -1.01, "hydrogen_bonds_accepted": 1, "angle_from_the_leaving_atom": 89}, {"atoms": "Si2–O5", "group": "O(Si)", "length_ang": 1.766, "bond_order": 0.52, "charge": -1.01, "hydrogen_bonds_accepted": 0, "angle_from_the_leaving_atom": 85}, {"atoms": "Si2–F9", "group": "F", "length_ang": 1.737, "bond_order": 0.47, "charge": -0.62, "hydrogen_bonds_accepted": 1, "angle_from_the_leaving_atom": 83}, {"atoms": "Si2–F10", "group": "F", "length_ang": 1.72, "bond_order": 0.49, "charge": -0.65, "hydrogen_bonds_accepted": 0, "angle_from_the_leaving_atom": 85}]}, {"point": "saddle 5", "what": "Between the two ends of its descents, Si2–N7 breaks.", "unstable_mode_per_cm": "71i", "that_mode_mostly_changes": ["Si2–N7"], "free_energy_at_25_C_kJ_per_mol": {"ωB97M-V": 23.8, "PBE0-D3(BJ)": 38.3, "r²SCAN-D4": 16.0, "LC-ωPBE-D3(BJ)": 40.6, "ωB97M-V in C-PCM": 27.0}, "energy_without_thermal_terms_by_ωB97M-V_kJ_per_mol": -74.5, "centre": "Si2", "centre's_charge": 1.87, "centre's_neighbours": [{"atoms": "Si2–N7", "group": "NH₂(Si), which leaves", "length_ang": 2.718, "bond_order": 0.11, "charge": -0.99, "hydrogen_bonds_accepted": 0}, {"atoms": "Si2–N1", "group": "NH₂", "length_ang": 1.776, "bond_order": 0.7, "charge": -0.98, "hydrogen_bonds_accepted": 1, "angle_from_the_leaving_atom": 82}, {"atoms": "Si2–O3", "group": "O(Si)", "length_ang": 1.703, "bond_order": 0.6, "charge": -1.0, "hydrogen_bonds_accepted": 1, "angle_from_the_leaving_atom": 173}, {"atoms": "Si2–O5", "group": "O(Si)", "length_ang": 1.737, "bond_order": 0.57, "charge": -1.01, "hydrogen_bonds_accepted": 1, "angle_from_the_leaving_atom": 84}, {"atoms": "Si2–F9", "group": "F", "length_ang": 1.695, "bond_order": 0.53, "charge": -0.61, "hydrogen_bonds_accepted": 0, "angle_from_the_leaving_atom": 75}, {"atoms": "Si2–F10", "group": "F", "length_ang": 1.718, "bond_order": 0.49, "charge": -0.63, "hydrogen_bonds_accepted": 0, "angle_from_the_leaving_atom": 84}]}, {"point": "the products' complex", "molecules": "Si₃H₁₀NO₃F₂⁻ + SiH₅N + 2 H₂O", "free_energy_at_25_C_kJ_per_mol": {"ωB97M-V": -42.7, "PBE0-D3(BJ)": -26.9, "r²SCAN-D4": -48.9, "LC-ωPBE-D3(BJ)": -31.0, "ωB97M-V in C-PCM": -41.1}, "energy_without_thermal_terms_by_ωB97M-V_kJ_per_mol": -133.9, "centre": "Si2", "centre's_charge": 1.87, "centre's_neighbours": [{"atoms": "Si2–N7", "group": "NH₂(Si), which leaves", "length_ang": 3.932, "bond_order": 0, "charge": -1.03, "hydrogen_bonds_accepted": 1}, {"atoms": "Si2–N1", "group": "NH₃", "length_ang": 1.973, "bond_order": 0.43, "charge": -0.75, "hydrogen_bonds_accepted": 0}, {"atoms": "Si2–O3", "group": "O(Si)", "length_ang": 1.754, "bond_order": 0.54, "charge": -1.03, "hydrogen_bonds_accepted": 1}, {"atoms": "Si2–O5", "group": "O(Si)", "length_ang": 1.761, "bond_order": 0.54, "charge": -0.99, "hydrogen_bonds_accepted": 1}, {"atoms": "Si2–F9", "group": "F", "length_ang": 1.717, "bond_order": 0.49, "charge": -0.66, "hydrogen_bonds_accepted": 0}, {"atoms": "Si2–F10", "group": "F", "length_ang": 1.719, "bond_order": 0.49, "charge": -0.65, "hydrogen_bonds_accepted": 0}, {"atoms": "Si2–O12", "group": "OH", "length_ang": 1.763, "bond_order": 0.54, "charge": -0.89, "hydrogen_bonds_accepted": 1}]}], "barrier": {"at_25_C_kJ_per_mol": {"ωB97M-V": 49.9, "PBE0-D3(BJ)": 50.8, "r²SCAN-D4": 40.6, "LC-ωPBE-D3(BJ)": 52.6, "ωB97M-V in C-PCM": 60.4}, "range_over_the_methods_kJ_per_mol": 19.8, "that_range_as_percent_of_ωB97M-V's_barrier": 40, "by_ωB97M-V_it_runs": "from the separate reactants to saddle 1", "its_parts_by_ωB97M-V_kJ_per_mol": {"energy_in_a_vacuum": -29.7, "the_continuum": -9.3, "zero_point_energy": 21.8, "thermal_enthalpy": -7.2, "minus_T_times_entropy": 74.3}, "the_same_rise_by_the_structures'_B3LYP-D4_kJ_per_mol": 49.6}, "rates": [{"celsius": 25, "barrier_by_ωB97M-V_kJ_per_mol": 49.9, "log10_of_the_rate_per_second_with_1_mol_per_L_of_etchant": {"ωB97M-V": 4.1, "PBE0-D3(BJ)": 3.9, "r²SCAN-D4": 5.7, "LC-ωPBE-D3(BJ)": 3.6, "ωB97M-V in C-PCM": 2.2}, "log10_of_the_dilute_rate_constant_from_the_separate_reactants_by_ωB97M-V_L_per_mol_s": 4.1}, {"celsius": 80, "barrier_by_ωB97M-V_kJ_per_mol": 62.9, "log10_of_the_rate_per_second_with_1_mol_per_L_of_etchant": {"ωB97M-V": 3.6, "PBE0-D3(BJ)": 3.4, "r²SCAN-D4": 5.1, "LC-ωPBE-D3(BJ)": 3.2, "ωB97M-V in C-PCM": 2.0}}], "net_reaction": {"about": "That bond's reaction with the neutral reagent, between separate molecules in the continuum with no explicit water, each at 1 mol/L but for water, which is pure. Against eight measured equilibria, ωB97M-V's net reactions are 28 kJ/mol (109%) too favourable for the four in which HF replaces a borate's OH, and 6 (47%) off on average for the rest. Against the NBS tables (Wagman et al., J. Phys. Chem. Ref. Data 11, Suppl. 2, 1982), ωB97M-V in SMD hydrates a lone HF 14 kJ/mol (43%) too weakly, and a water 4 kJ/mol (16%) too strongly, which by itself makes the side with HF too high.", "smiles": "F + N[Si](N[SiH3])(O[SiH3])O[SiH3] >> N[SiH3] + N[Si](F)(O[SiH3])O[SiH3]", "free_energy_at_25_C_kJ_per_mol": {"ωB97M-V": -71.6, "PBE0-D3(BJ)": -66.9, "r²SCAN-D4": -76.5, "LC-ωPBE-D3(BJ)": -64.8, "CCSD(T)": -72.2, "ωB97M-V in C-PCM": -73.5}, "energy_without_thermal_terms_by_ωB97M-V_kJ_per_mol": -61.8}, "other_saddles_or_held_points": {"about": "These are the structures' own B3LYP-D4 energies, with no thermal terms, above the reactants' complex. None is on the paths above.", "list": [{"between": ["the products' complex", "an adduct"], "is_a_saddle": true, "energy_kJ_per_mol": 8.8, "changing_bonds_ang": ["Si–N 2.52"]}, {"between": ["intermediate 1", "an adduct"], "is_a_saddle": true, "energy_kJ_per_mol": 22.2, "changing_bonds_ang": ["N–H 1.40", "F–H 1.18", "O–H 1.17", "O–H 1.13"]}, {"between": ["the products' complex", "intermediate 3"], "is_a_saddle": true, "energy_kJ_per_mol": 28.5, "changing_bonds_ang": ["Si–N 3.00"]}, {"between": ["an adduct", "an adduct"], "is_a_saddle": true, "energy_kJ_per_mol": 32.4, "changing_bonds_ang": ["N–H 1.31", "F–H 1.35", "O–H 1.06", "O–H 1.21"]}]}, "starts_in_the_search": 9365, "series": ["Si–NHSiH₃, with NH₂ or OSiH₃ on the centre, in which what changes is the number of OSiH₃ groups on the centre", "Si(OSiH₃)₂(NH₂)–NHSiH₃ with each etchant"], "structures_ang": {"the separate cluster": ["N -2.306 1.366 0.286", "Si -0.895 0.457 0.051", "N -1.250 -1.200 -0.150", "Si -0.404 -2.537 0.558", "O 0.185 0.458 1.293", "Si 1.678 0.960 1.764", "O -0.136 1.143 -1.232", "Si 0.898 0.785 -2.461", "H -2.970 1.105 1.011", "H -2.308 2.371 0.128", "H -2.029 -1.437 -0.765", "H -0.885 -3.776 -0.101", "H -0.645 -2.656 2.021", "H 1.062 -2.414 0.361", "H 2.256 -0.073 2.655", "H 2.553 1.147 0.580", "H 1.569 2.243 2.499", "H 1.756 1.967 -2.706", "H 1.743 -0.380 -2.103", "H 0.127 0.470 -3.688"], "the reactants' complex": ["N 1.403 1.003 0.011", "Si -0.008 0.113 -0.644", "O 0.528 -0.759 -1.887", "Si 0.787 -2.167 -2.706", "O -0.462 -0.815 0.602", "Si -1.642 -1.190 1.697", "N -1.189 1.189 -1.181", "Si -1.806 1.417 -2.786", "F 0.492 2.379 2.053", "F 2.985 -0.606 1.339", "O -1.919 2.768 1.223", "O 2.008 -2.915 0.677", "O 1.529 0.302 3.404", "H 1.081 1.656 0.793", "H 2.114 0.350 0.472", "H 0.262 -1.995 -4.080", "H 0.077 -3.276 -2.029", "H 2.241 -2.438 -2.752", "H -1.849 -0.056 2.626", "H -2.905 -1.484 0.980", "H -1.187 -2.385 2.440", "H -1.574 1.810 -0.450", "H -0.791 1.998 -3.704", "H -2.958 2.345 -2.694", "H -2.250 0.129 -3.375", "H -2.504 2.225 1.770", "H -1.003 2.625 1.603", "H 1.888 1.567 -0.695", "H 1.052 -2.765 0.689", "H 2.394 -2.033 0.940", "H 2.096 -0.079 2.690", "H 1.108 1.085 2.974"], "saddle 1": ["N 1.003 1.124 -0.288", "Si -0.261 -0.157 -0.484", "O 0.163 -1.099 -1.731", "Si 0.922 -2.535 -2.049", "O -1.535 0.741 -0.983", "Si -2.612 1.024 -2.192", "N -0.806 -0.861 0.950", "Si -2.390 -0.735 1.642", "F 1.055 2.037 2.142", "F 1.795 -1.455 0.437", "O -1.214 3.269 1.777", "O 3.679 -0.118 -0.637", "O 2.154 -0.303 2.813", "H 1.032 1.512 0.717", "H 1.961 0.796 -0.506", "H 0.387 -2.972 -3.363", "H 0.589 -3.567 -1.043", "H 2.383 -2.360 -2.184", "H -1.983 1.866 -3.238", "H -3.057 -0.257 -2.792", "H -3.772 1.735 -1.608", "H -0.121 -1.441 1.433", "H -2.707 0.649 2.079", "H -2.427 -1.630 2.823", "H -3.446 -1.144 0.682", "H -1.882 2.570 1.729", "H -0.359 2.788 1.948", "H 0.810 1.923 -0.904", "H 3.030 -0.761 -0.226", "H 3.819 -0.444 -1.538", "H 2.043 -0.777 1.952", "H 1.748 0.581 2.642"], "intermediate 1": ["N 0.019 1.805 -0.114", "Si -0.260 0.113 0.798", "O -0.479 0.974 2.207", "Si -0.814 0.556 3.763", "O -1.630 -0.119 -0.140", "Si -2.711 -1.372 -0.155", "N 1.290 -0.459 0.289", "Si 2.107 -1.857 0.909", "F -0.535 -1.395 1.627", "F 0.578 1.452 -2.866", "O 0.566 -1.192 -2.631", "O 2.956 1.321 -1.741", "O -2.070 1.355 -2.687", "H -0.807 2.403 -0.026", "H 0.798 2.329 0.294", "H -2.119 -0.141 3.870", "H 0.249 -0.304 4.337", "H -0.881 1.817 4.543", "H -3.410 -1.504 1.145", "H -3.708 -1.039 -1.201", "H -2.058 -2.655 -0.508", "H 1.890 0.175 -0.246", "H 3.482 -1.828 0.344", "H 1.471 -3.131 0.489", "H 2.224 -1.871 2.389", "H 0.215 1.705 -1.129", "H 0.751 -1.221 -1.675", "H 0.551 -0.218 -2.807", "H 3.426 0.584 -2.156", "H 2.093 1.378 -2.230", "H -1.101 1.433 -2.868", "H -2.086 0.904 -1.824"], "saddle 2": ["N 1.485 -1.384 -0.772", "Si 0.818 0.320 -0.137", "O -0.397 1.492 0.085", "Si -0.936 2.741 -0.816", "O 0.356 -0.512 1.284", "Si -0.783 -0.166 2.407", "N 2.318 0.991 0.449", "Si 3.041 0.710 1.978", "F 1.000 0.797 -1.761", "F -1.109 -0.910 -1.135", "O -3.470 0.152 -0.765", "O -0.980 -0.907 -3.744", "O -1.445 -3.127 0.231", "H 2.254 -1.272 -1.437", "H 0.733 -1.892 -1.246", "H -2.005 3.424 -0.043", "H -1.503 2.327 -2.123", "H 0.144 3.733 -1.079", "H -2.166 -0.219 1.874", "H -0.666 -1.205 3.465", "H -0.582 1.157 3.051", "H 2.849 1.567 -0.201", "H 4.330 1.454 2.023", "H 2.216 1.172 3.127", "H 3.343 -0.727 2.234", "H -1.577 -1.615 -4.025", "H -3.495 0.442 0.158", "H -1.033 -0.909 -2.751", "H -2.554 -0.215 -0.880", "H 1.817 -1.970 -0.002", "H -0.678 -3.172 0.819", "H -1.322 -2.277 -0.269"], "intermediate 2": ["N 1.747 -1.813 -0.623", "Si 0.552 -0.244 -0.359", "O -0.648 1.048 -0.277", "Si -0.346 2.622 0.051", "O 0.204 -0.855 1.239", "Si -1.074 -0.643 2.221", "N 1.926 0.737 0.264", "Si 2.558 0.686 1.850", "F 0.973 0.177 -1.999", "F -0.684 -1.275 -1.042", "O -2.972 0.649 -1.595", "O -1.084 0.778 -3.725", "O -1.420 -3.690 -0.084", "H 2.054 -2.192 0.276", "H 2.588 -1.555 -1.143", "H 0.105 2.884 1.440", "H -1.646 3.330 -0.123", "H 0.620 3.248 -0.889", "H -2.365 -1.003 1.574", "H -0.897 -1.533 3.400", "H -1.203 0.748 2.730", "H 2.511 1.196 -0.431", "H 1.614 1.139 2.907", "H 3.048 -0.656 2.287", "H 3.737 1.599 1.907", "H -0.324 0.565 -3.145", "H -3.470 1.468 -1.455", "H -1.846 0.761 -3.107", "H -2.150 0.752 -1.047", "H 1.299 -2.580 -1.131", "H -2.232 -3.557 0.426", "H -1.174 -2.791 -0.394"], "saddle 3": ["N -1.400 1.289 0.092", "Si -0.620 -0.376 0.767", "O -0.326 -0.830 -0.907", "Si 0.573 -2.075 -1.468", "O 0.051 -1.850 1.390", "Si -0.588 -3.144 2.137", "N 1.075 0.487 0.853", "Si 1.595 1.167 2.392", "F -2.210 -1.021 0.718", "F -0.962 0.241 2.348", "O 1.149 2.250 -0.942", "O -0.179 2.550 -3.193", "O -1.826 0.315 -2.944", "H -2.121 1.110 -0.611", "H -0.687 1.891 -0.351", "H 0.635 -1.938 -2.947", "H -0.006 -3.408 -1.164", "H 1.967 -2.040 -0.950", "H 0.527 -4.031 2.562", "H -1.365 -2.773 3.351", "H -1.485 -3.941 1.256", "H 1.152 1.381 -0.029", "H 0.788 2.367 2.707", "H 3.008 1.603 2.223", "H 1.562 0.203 3.515", "H 0.459 2.458 -3.916", "H 1.542 3.060 -0.586", "H 1.780 -0.187 0.539", "H 0.362 2.454 -2.348", "H -1.839 1.824 0.844", "H -1.334 -0.153 -2.232", "H -1.277 1.117 -3.105"], "intermediate 3": ["N -1.510 0.357 -1.022", "Si -0.723 -0.593 0.503", "O -0.047 -1.379 1.879", "Si -0.187 -1.172 3.485", "O -0.011 -1.677 -0.634", "Si -0.231 -3.237 -1.034", "N 0.862 0.523 0.347", "Si 2.332 -0.294 -0.273", "F -2.184 -1.470 0.591", "F -1.412 0.657 1.491", "O -1.157 3.391 0.782", "O 0.583 2.827 -1.125", "O 0.311 1.332 -3.196", "H -0.856 0.548 -1.798", "H -1.930 1.253 -0.765", "H 0.570 -2.259 4.161", "H -1.597 -1.237 3.957", "H 0.387 0.126 3.937", "H 0.921 -3.668 -1.868", "H -0.301 -4.128 0.155", "H -1.473 -3.436 -1.828", "H 1.054 0.887 1.287", "H 2.596 -1.555 0.443", "H 3.452 0.642 0.010", "H 2.236 -0.472 -1.732", "H 1.418 3.313 -1.058", "H -1.304 2.505 1.159", "H 0.724 1.411 -0.233", "H -0.482 3.225 0.051", "H -2.261 -0.217 -1.412", "H 0.464 1.994 -2.427", "H -0.245 1.803 -3.832"], "saddle 4": ["N -1.049 0.981 -1.087", "Si -0.419 -0.049 0.309", "O 0.775 -0.852 -0.682", "Si 0.688 -2.305 -1.428", "O -1.539 -1.364 0.078", "Si -3.076 -1.630 0.530", "N 0.294 -1.069 1.909", "Si 1.904 -0.598 2.547", "F 0.767 1.133 0.744", "F -1.489 0.715 1.426", "O 0.548 3.884 0.473", "O 0.454 2.791 -2.002", "O 2.473 0.943 -1.982", "H -0.257 1.943 -1.580", "H -1.927 1.438 -0.831", "H -0.388 -2.383 -2.449", "H 0.521 -3.428 -0.468", "H 1.985 -2.505 -2.129", "H -3.534 -2.898 -0.100", "H -3.219 -1.782 2.004", "H -3.998 -0.547 0.092", "H 0.280 -2.064 1.662", "H 2.884 -0.559 1.448", "H 2.309 -1.647 3.517", "H 1.776 0.687 3.257", "H 0.041 3.130 -2.809", "H 0.615 2.986 0.849", "H -0.412 -0.978 2.648", "H 0.499 3.675 -0.495", "H -1.281 0.385 -1.885", "H 1.951 0.282 -1.475", "H 1.824 1.682 -2.091"], "intermediate 4": ["N -1.047 1.467 -0.729", "Si -0.383 0.302 0.493", "O 0.890 -0.277 -0.585", "Si 0.846 -1.576 -1.580", "O -1.380 -1.094 0.073", "Si -2.892 -1.344 -0.459", "N 0.365 -0.898 1.945", "Si -0.600 -2.347 2.372", "F 0.730 1.459 1.156", "F -1.514 0.802 1.689", "O 3.441 1.756 0.998", "O 0.530 3.581 -1.238", "O 2.512 1.683 -1.667", "H -0.099 2.794 -1.024", "H -1.977 1.810 -0.484", "H -0.264 -1.531 -2.568", "H 0.791 -2.870 -0.857", "H 2.119 -1.555 -2.352", "H -3.178 -2.802 -0.397", "H -3.914 -0.639 0.363", "H -3.073 -0.902 -1.869", "H 0.502 -0.307 2.772", "H -2.001 -1.975 2.640", "H -0.016 -2.868 3.638", "H -0.455 -3.384 1.338", "H 0.150 3.998 -2.026", "H 2.503 1.614 1.242", "H 1.313 -1.167 1.661", "H 3.372 1.800 0.020", "H -1.132 1.055 -1.659", "H 1.956 0.958 -1.294", "H 1.907 2.459 -1.613"], "saddle 5": ["N 0.592 0.933 -1.018", "Si 0.313 0.096 0.523", "O -1.159 0.720 1.107", "Si -1.454 2.037 2.041", "O -0.348 -1.272 -0.320", "Si -0.582 -2.812 0.189", "N 2.697 -1.039 -0.121", "Si 4.032 -0.017 0.305", "F 0.690 -0.928 1.821", "F 1.278 1.278 1.313", "O -2.169 -0.645 -2.346", "O -3.531 -0.459 0.180", "O -1.625 2.107 -2.090", "H -3.286 -0.607 -0.756", "H 0.758 0.312 -1.808", "H -2.926 2.126 2.215", "H -0.982 3.290 1.399", "H -0.830 1.922 3.384", "H 0.699 -3.529 0.419", "H -1.311 -3.518 -0.897", "H -1.402 -2.902 1.424", "H 2.560 -1.222 -1.116", "H 4.055 0.129 1.779", "H 5.364 -0.543 -0.114", "H 3.855 1.299 -0.354", "H -2.703 -0.085 0.554", "H -1.460 -0.894 -1.711", "H 2.627 -1.924 0.382", "H -2.092 0.334 -2.389", "H 1.348 1.615 -0.995", "H -0.809 1.743 -1.613", "H -2.199 2.451 -1.389"], "the products' complex": ["N 0.572 1.731 -0.836", "Si -0.664 0.802 0.389", "O 0.474 -0.533 0.408", "Si 1.064 -1.528 1.545", "O -1.746 0.049 1.558", "Si -2.971 -0.995 1.296", "N 1.902 -0.707 -2.180", "Si 3.574 -0.726 -1.750", "F -1.679 2.178 0.242", "F 0.167 1.590 1.670", "O -2.024 1.653 -3.148", "O -1.494 0.123 -1.011", "O -1.086 0.483 4.152", "H 1.310 2.220 -0.324", "H 1.034 1.073 -1.482", "H 0.025 -2.417 2.133", "H 1.726 -0.810 2.667", "H 2.087 -2.398 0.902", "H -4.120 -0.377 0.581", "H -3.462 -1.437 2.630", "H -2.560 -2.211 0.546", "H 1.245 -0.982 -1.444", "H 4.350 -0.095 -2.848", "H 4.164 -2.074 -1.505", "H 3.730 0.063 -0.503", "H -1.110 -0.722 -1.280", "H -1.844 1.093 -2.343", "H 1.622 -1.094 -3.080", "H -2.750 2.236 -2.884", "H 0.085 2.429 -1.402", "H -1.322 0.334 3.201", "H -0.300 1.046 4.097"]}, "run_times": ["search by a learned potential (OrbMol-v2) plus a model of solvation (32 atoms): 1,114 s on 32 vCPUs (AMD EPYC).", "convergence of saddles, with the descents to their ends, by B3LYP-D4 in C-PCM water, in PySCF, 9 runs (32 atoms): 388 to 1,478 s each on 16 vCPUs (AMD EPYC, Intel Xeon).", "relaxation of the lowest candidates by B3LYP-D4 in C-PCM water, in PySCF, 6 runs (32 atoms): 572 to 832 s each on 16 vCPUs (AMD EPYC, Intel Xeon).", "vibrations by B3LYP-D4 in C-PCM water, in PySCF, 11 runs (32 atoms): 766 to 1,297 s each on 32 vCPUs (AMD EPYC, Intel Xeon).", "search by a learned potential (OrbMol-v2) plus a model of solvation, 3 runs (12 to 20 atoms): 150 to 333 s each on 16 vCPUs (AMD EPYC).", "relaxation of the lowest candidates by B3LYP-D4 in C-PCM water, in PySCF (20 atoms): 224 s on 8 vCPUs (Intel Xeon).", "vibrations by B3LYP-D4 in C-PCM water, in PySCF, 2 runs (15 to 20 atoms): 123 to 406 s each on 16 vCPUs (AMD EPYC).", "relaxation of the lowest candidates by B3LYP-D4 in C-PCM water, in PySCF, 4 runs (2 to 15 atoms): 12 to 225 s each on 4 vCPUs (AMD EPYC).", "vibrations by B3LYP-D4 in C-PCM water, in PySCF, 3 runs (2 to 12 atoms): 7 to 189 s each on 4 vCPUs (AMD EPYC).", "search by a learned potential (OrbMol-v2) plus a model of solvation, 2 runs (2 to 7 atoms): 11 to 22 s each on 4 vCPUs (AMD EPYC).", "def2-TZVPD single points in PySCF, in four functionals in SMD water, and in ωB97M-V also in C-PCM and a vacuum, 11 runs (32 atoms): 663 to 1,226 s each on 8 vCPUs (AMD EPYC, Intel Xeon).", "def2-TZVPD single points in PySCF, in four functionals in SMD water, and in ωB97M-V also in C-PCM and a vacuum, 5 runs (2 to 20 atoms): 11 to 316 s each on 4 vCPUs (AMD EPYC, Intel Xeon)."]}